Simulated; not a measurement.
{"formula": "FeAl3", "space_group": "P4_2/mnm", "property": "point defect", "of": {"defect": "interstitial H"}, "method": {"name": "r²SCAN supercell at one k-point, searched from several starting structures in PBEsol, corrected for its size, and set against HSE06's band edges", "program": "VASP 6.6.1, with our DFT code for the band edges and the permittivity, and pydefect 0.10.1 for the correction", "known_error": "Hydrogen's levels were 0.07 eV from measured ones on average in eight semiconductors; formation energies were 0.5 eV off for Schottky and Frenkel pairs, nearly all in halides, and a like calculation of neutral oxygen vacancies was 0.8 eV off."}, "notes": ["Charges from +1 to −1 were calculated, in a supercell of 64 atoms whose images lie 10.8 Å apart. There, at one mean-value k-point, away from Γ, VASP relaxed ten defect structures with PBEsol, and then, with r²SCAN, the best at each charge that the defect held. A relaxation stops, often at its first step in the second functional, once it is predicted to gain under 4 meV more in the first or 8 meV in the second, and that gain is counted. One that runs out of steps may have up to 50 meV left. The size correction (after Kumagai and Oba) uses a static permittivity of 34 to 53 by axis.", "H₂ is taken as no richer than at 1000 K and 1 bar, and all else is at 0 K.", "Only its likeliest places were calculated, so a lower one may have been missed. Only the nearest neighbours are listed, so longer bonds may be left out. HSE06 may make the gap of a non-magnetic compound of Fe far too wide, as it does pyrite's by over 1 eV, so levels may lie nearer one edge or both than is given. The edges' error also passes into the formation energies of charged states, and of those with a shallow or localised carrier.", "The remaining notes are on the crystal's structure and ground state.", "r²SCAN puts the magnetic metals Cr, Fe and Co too low in energy beside many of their compounds, so one that has been made can seem unstable, most of all where that element is among its competing phases.", "In an intermetallic compound, boride, carbide or silicide of a transition metal, the gap in r²SCAN can be too wide as well as too narrow."], "values": {"host_band_gap_eV": 0.66, "stable_charges": [1, -1], "transition_levels": [{"charges": "+1/-1", "above_valence_band_eV": 0.5, "below_conduction_band_eV": 0.16}], "formation_energy_with_fermi_level_at_valence_band_top_eV": {"+1": 0.37, "-1": 1.37}, "formation_energy_with_fermi_level_in_mid_gap_eV": 0.7, "growth_for_these_energies": {"favours_the_defect": "most", "chemical_potentials_from_elements_at_0_K_eV": {"H": -0.71}, "in_equilibrium_with": ["H₂ gas at 1000 K and 1 bar"]}}, "structure": {"cell": {"a": 6.239, "c": 6.265}, "sites": [["Fe", "4f", 0.1544, 0.1544, 0], ["Al", "4c", 0, 0.5, 0], ["Al", "8j", 0.344, 0.344, 0.2628]], "relaxed_in": "r²SCAN", "starting_structure": "a calculated one from the Alexandria database"}, "ground_state": {"method": "r²SCAN", "program": "our DFT code", "energy_above_hull_meV_per_atom": 19, "magnetic_order": "none"}, "notes_on_the_results": {"notes": ["Aligned by the mean electrostatic potential, HSE06's valence-band top lies 0.29 eV below r²SCAN's, and its conduction-band bottom 0.10 eV above r²SCAN's, whose gap is 0.27 eV with the supercell's settings. Unless it is said below, a deep level stays put while those edges move, so its depth changes by that edge's shift.", "The level (+1/−1) takes more than one electron at once (negative U), and there the charge 0 lies 0.15 eV higher by a hydrogen-like estimate.", "At a charge of +1, it has 1 Fe at 1.52 Å. At a charge of −1, it has 4 Al at 2.01 Å."]}, "run_times": {"this_property": ["Our DFT code, r²SCAN single point (16 atoms, 36 k-points): 6 s on 4 vCPUs (Intel Xeon Platinum 8488C).", "Our DFT code, HSE06 single point with band energies (16 atoms, 54 k-points, bands at 3 k-points): 60 s on 16 vCPUs (Intel Xeon).", "Our DFT code, r²SCAN single point with band energies (16 atoms, 5×5×5 k-mesh, bands at 4 k-points): 8 s on 4 vCPUs (Intel Xeon 6975P-C).", "Our DFT code, r²SCAN DFPT Γ-point phonons, permittivity and Born charges with their ground state (16 atoms, 5×5×5 k-mesh, further k-points of its own for the field's response): 42 s on 16 vCPUs (AMD EPYC).", "pydefect, finite-size charge corrections, 10 runs: 2 to 4 s each on 4 vCPUs (Intel Xeon), summing to 23 s.", "Its runs, timed or not, include those on the perfect crystal, and any on an element, but not those behind its hull of competing phases."]}}